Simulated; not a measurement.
{"formula": "ZnGeF4", "space_group": "P-1", "property": "one free layer's structure and bands, and the energy to peel it off the crystal", "method": {"name": "r²SCAN+rVV10, with HSE06 for the gap that is marked so", "program": "dft", "known_error": "In our tests its exfoliation energies lay within the wide scatter of measurements for three crystals and 35% under the one measurement for a fourth, the gaps of 11 monolayers were on average a fifth narrower than tunnelling spectra give on a substrate (which itself narrows them), and the ionisation energies of three dichalcogenides were within 0.15 eV of the usual values on a substrate, so that with the narrow gaps their affinities came out 0.4 to 0.6 eV too large, while wide-gap BN's ionisation energy was 1.5 eV too small. Those tests were all without HSE06."}, "notes": ["Here k is in the reciprocal vectors of the layer's cell.", "The layer's values leave out spin–orbit coupling.", "The shortest contact between the crystal's layers is F–F.", "The layer was relaxed with about 14 Å of vacuum between its images, keeping its symmetry, and wasn't tested for distortions or unstable vibrations. Its cell is converged to about 0.3% by its stress, with any steps made between relaxations in fixed cells.", "The space group and the ground state are the bulk crystal's, as are the sizes of the errors in the later notes, though their warnings about the method hold for the layer too.", "The remaining notes are on the crystal's structure and ground state.", "The gap of a halide in r²SCAN+rVV10 is typically 25 to 35% too narrow, by our tests."], "caution": "Some of these results are doubtful; see the notes after them.", "values": {"exfoliation_energy_meV_per_Å2": 21.9, "exfoliation_energy_meV_per_atom": 47, "exfoliation_energy_without_relaxing_the_layer_meV_per_Å2": 26.5, "layer_band_gap_eV": 5.41, "layer_gap_is_direct": false, "layer_least_direct_gap_eV": 5.67, "layer_valence_top_at": "k = (0.5, −0.5)", "layer_conduction_bottom_at": "Γ", "layer_band_gap_hse06_eV": 6.32, "layer_ionisation_energy_eV": 6.98, "layer_electron_affinity_eV": 1.57, "layer_magnetic_order": "none", "layer_thickness_between_outermost_nuclei_Å": 5.06, "layer_strain_when_freed_percent": {"least": -2.3, "greatest": 1.7}, "layer_spacing_in_the_crystal_Å": 6.13, "shortest_contact_between_layers_Å": 2.79}, "structure": {"free_layer": {"layer_group_in_its_standard_setting": "p-1", "cell": {"a": 5.066, "b": 5.041, "gamma": 95.67}, "columns": ["element", "x", "y", "height_Å"], "atoms": [["Zn", 0.0, 0.0, 0.0], ["Zn", 0.5, 0.5, 0.0], ["Ge", 0.0267, 0.5084, -2.529], ["Ge", 0.9733, 0.4916, 2.529], ["F", 0.3473, 0.4143, -1.912], ["F", 0.1168, 0.8402, -1.767], ["F", 0.8686, 0.3521, -0.943], ["F", 0.6619, 0.8309, -0.544], ["F", 0.3381, 0.1691, 0.544], ["F", 0.1314, 0.6479, 0.943], ["F", 0.8832, 0.1598, 1.767], ["F", 0.6527, 0.5857, 1.912]], "relaxed_in": "r²SCAN+rVV10"}, "bulk_crystal": {"cell": {"a": 4.993, "b": 5.14, "c": 7.16, "alpha": 68.87, "beta": 66.49, "gamma": 85.5}, "sites": [["Zn", "1a", 0, 0, 0], ["Zn", "1e", 0.5, 0.5, 0], ["Ge", "2i", 0.2126, 0.7075, 0.5902], ["F", "2i", -0.0219, 1.0226, 0.287], ["F", "2i", 0.1668, 0.4464, 0.3099], ["F", "2i", 0.2179, 0.4126, 0.8584], ["F", "2i", 0.3863, 0.8674, 0.9058]], "relaxed_in": "r²SCAN+rVV10", "starting_structure": "a calculated one from the Alexandria database"}}, "ground_state": {"method": "r²SCAN+rVV10", "program": "dft", "energy_above_hull_meV_per_atom": 76, "magnetic_order": "none"}, "notes_on_the_results": {"notes": ["Where the edges lie is less sure than the gap, since other valleys may come close.", "In HSE06, by the DFT code, at the same positions and without spin–orbit coupling, the layer's gap is 6.32 eV, indirect by 0.14 eV. The crystal's gap in HSE06 is 5.28 eV."]}, "run_times": {"this_property": ["r²SCAN+rVV10 single point, 6 runs (12 atoms, 5×5×5 k-mesh): 6 to 10 s each on 16 vCPUs (AMD EPYC), summing to 46 s.", "r²SCAN+rVV10 single point, 2 runs (12 atoms, 25 k-points, cell with vacuum): 12 to 15 s each on 4 vCPUs (AMD EPYC).", "r²SCAN+rVV10 relaxation in a fixed cell, 6 runs (12 atoms, 25 k-points, cell with vacuum): from 7 s (4 steps) to 18 s (6 steps) on 16 vCPUs (AMD EPYC), summing to 67 s.", "r²SCAN+rVV10 single point with band energies, 3 runs (12 atoms, 25 k-points, cell with vacuum): from 8 s (bands at 15 k-points) to 12 s (bands at 87 k-points) on 16 vCPUs (AMD EPYC), summing to 29 s.", "HSE06 single point with band energies, 2 runs (12 atoms): 22 s (45 k-points, bands at 3 k-points) and 29 s (16 k-points, bands at 5 k-points, cell with vacuum) on 16 vCPUs (AMD EPYC).", "Together these used 53 vCPU-minutes."]}}